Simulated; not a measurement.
{"formula": "Sr5Ti2N6", "space_group": "C2/c", "property": "point defect", "of": {"defect": "N vacancy", "site": ["N", "8f", 0.0555, 0.4847, 0.3761]}, "method": {"name": "r²SCAN supercell at one k-point, searched from several starting structures in PBEsol, corrected for its size, and set against HSE06's band edges", "program": "VASP 6.6.1, with our DFT code for the band edges and the permittivity, and pydefect 0.10.1 for the correction", "known_error": "Seven anion vacancies' levels were 0.6 eV from measured ones on average; formation energies were 0.5 eV off for Schottky and Frenkel pairs, nearly all in halides, and a like calculation of neutral oxygen vacancies was 0.8 eV off."}, "notes": ["The remaining notes are on the crystal's structure and ground state.", "The gap in r²SCAN is typically 20 to 30% too narrow, by our tests."], "caution": "Some of these results are doubtful; see the notes after them.", "values": {"host_band_gap_eV": 2.59, "stable_charges": [2, 1, 0], "transition_levels": [{"charges": "+2/+1", "above_valence_band_eV": 1.18, "below_conduction_band_eV": 1.41}, {"charges": "+1/0", "above_valence_band_eV": 2.41, "below_conduction_band_eV": 0.18}], "formation_energy_with_fermi_level_at_valence_band_top_eV": {"+3": -1.27, "+2": -1.44, "+1": -0.25, "0": 2.15}, "formation_energy_with_fermi_level_in_mid_gap_eV": 1.04, "growth_for_these_energies": {"favours_the_defect": "most", "chemical_potentials_from_elements_at_0_K_eV": {"N": -1.58}, "in_equilibrium_with": ["the phases into which the crystal would decompose, in its place", "solid Sr₄TiN₄ from the Materials Project", "solid SrTiN₂ from the Materials Project", "solid Sr₂N from the Materials Project"]}, "opposite_growth": {"chemical_potentials_from_elements_at_0_K_eV": {"N": -1.03}, "in_equilibrium_with": ["the phases into which the crystal would decompose, in its place", "N₂ gas at 1000 K and 1 bar"], "adds_to_formation_energy_eV": 0.55}, "unpaired_electrons": {"+2": 1, "+1": 0, "0": 1}, "capture_of_a_carrier": {"charge_before": 2, "captures": "electron", "zero_phonon_line_eV": 1.41, "relaxation_energy_eV": 0.44, "mean_phonon_energy_meV": 48, "huang_rhys_factor": 9.1, "classical_barrier_to_nonradiative_capture_eV": 0.53, "emission_peak_if_radiative_eV": 0.97, "emission_width_at_300_K_eV": 0.4}}, "structure": {"cell": {"a": 10.581, "b": 6.826, "c": 13.593, "beta": 101.83}, "sites": [["Sr", "4e", 0, 0.1426, 0.25], ["Sr", "8f", 0.0402, 0.2371, 0.0012], ["Sr", "8f", 0.1559, 0.3812, 0.7213], ["Ti", "8f", 0.224, 0.3905, 0.4285], ["N", "8f", 0.0555, 0.4847, 0.3761], ["N", "8f", 0.1479, 0.0261, 0.6444], ["N", "8f", 0.2121, 0.1044, 0.4266]], "relaxed_in": "r²SCAN", "starting_structure": "a calculated one from the Materials Project"}, "ground_state": {"method": "r²SCAN", "program": "our DFT code", "energy_above_hull_meV_per_atom": 35, "magnetic_order": "none"}, "notes_on_the_results": {"notes": ["Charges from +3 to −1 were calculated, in a supercell of 78 atoms whose images lie 10.6 Å apart. There, at one mean-value k-point, away from Γ, VASP relaxed ten defect structures with PBEsol, and then, with r²SCAN, the best at each charge that the defect held. A relaxation stops, often at its first step in the second functional, once it is predicted to gain under 4 meV more in the first or 8 meV in the second, and that gain is counted. One that runs out of steps may have up to 50 meV left. The size correction (after Kumagai and Oba) uses a static permittivity of 15.0 to 19.2 by axis. Of three sites it is on the one that is lowest at a charge of +3, by 0.68 and 0.84 eV in PBEsol. Its other charges were started only there, and on another site its levels may differ.", "Aligned by the mean electrostatic potential, HSE06's valence-band top lies 0.44 eV below r²SCAN's, and its conduction-band bottom 0.11 eV above r²SCAN's, whose gap is 2.04 eV with the supercell's settings. Unless it is said below, a deep level stays put while those edges move, so its depth changes by that edge's shift.", "At a charge of +2, with one unpaired electron and 59% of the atoms' spin on one Ti, its nearest Ti (at first 1.89 Å away) moves about 0.05 Å inwards. At a charge of +1, its nearest Ti (at first 1.89 Å away) moves by under 0.05 Å on average. At a charge of 0, with one unpaired electron and 51% of the atoms' spin on one Ti, its nearest Ti (at first 1.89 Å away) moves by under 0.05 Å on average.", "These energies put the crystal 20 meV per atom above its competing phases of other formulas, which is within the functional's error, so it is taken as level with them, which narrows the chemical potentials' range or fixes them.", "At a charge of +2 the defect can capture an electron from the conduction-band bottom, which frees 1.41 eV. The atoms then move, by 2.8 amu^½ Å in mass-weighted distance, and give 0.44 eV to phonons, so the emission peaks at 0.97 eV. Of that relaxation, 0.23 eV is the correction for the cell's size, mostly for the ions' polarisation beyond it. The motion and its forces are only those within the cell. By the forces that set off that motion, the phonons' mean energy is 48 meV, and so the Huang–Rhys factor is 9.1. That makes the band 0.34 eV wide at half its height in the cold, and 0.40 eV at 300 K. The two states' parabolas cross 0.53 eV up, which is the classical barrier to capture without light. Any error in HSE06's gap passes into these energies. Stiff modes rule the phonons' mean energy, so the Huang–Rhys factor is a lower bound. In our tests in GaN, this method's emission peaks were 0.15 to 0.9 eV too low.", "N₂ is taken as no richer than at 1000 K and 1 bar, and all else is at 0 K. With the Fermi level less than 0.72 eV above the valence-band top its energy is below zero, so it would form until it had pushed the Fermi level back.", "HSE06 often makes so wide a gap too narrow, by a few tenths of an eV or, in the widest, by over 2 eV, so levels may lie further from one edge or both than is given, and one just inside the true gap may be missed. The edges' error also passes into the formation energies of charged states, and of those with a shallow or localised carrier.", "The remaining notes are on the crystal's structure and ground state.", "The crystal lies 35 meV per atom above another structure of this formula, one built by analogy with a form of Ba₅Ti₂N₆, in space group P-1."]}, "run_times": {"this_property": ["Our DFT code, r²SCAN single point (26 atoms, 24 k-points): 22 s on 4 vCPUs (Intel Xeon).", "Our DFT code, HSE06 single point with band energies (26 atoms, 30 k-points, bands at 1 k-point): 3.3 min on 32 vCPUs (Intel Xeon).", "Our DFT code, r²SCAN single point with band energies (26 atoms, 42 k-points, bands at 4 k-points): 16 s on 16 vCPUs (Intel Xeon).", "Our DFT code, r²SCAN DFPT Γ-point phonons, permittivity and Born charges with their ground state (26 atoms, 32 k-points, further k-points of its own for the field's response): 3.8 min on 16 vCPUs (Intel Xeon).", "pydefect, finite-size charge corrections, 13 runs: 2 to 3 s each on 4 vCPUs, summing to 33 s.", "Its runs, timed or not, include those on the perfect crystal, and any on an element, but not those behind its hull of competing phases."]}}